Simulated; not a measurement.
{"formula": "Sr4NiTaO8", "space_group": "Cmmm", "property": "orbital make-up of the electronic states", "method": {"name": "r²SCAN+U (U = 2.4 eV on Ni), with Löwdin's projections of the states", "program": "our DFT code", "known_error": "In our tests on eleven compounds of Cr to Ni, VASP's U, which acts on other orbitals than our DFT code's, gave the d states 1 to 9 points more of the valence edge, in one made the lowest empty state another band's, and moved the d states' centre up by up to 0.4 eV and the anion's p down by up to 0.6 in the five where those were compared, while another choice of orbitals often changes a share by 10 to 60% of itself."}, "notes": ["Our DFT code projects the states on free atoms' orbitals, made orthogonal by Löwdin's method, and our own script averages over energy, so counts and shares are approximate.", "A shell's centre is the mean energy of the middle 80% of its filled states, over all its element's atoms, and its marks are the means around their 10% and 90% points. Its count includes its share of the bonds, so a formally empty shell has one too.", "What a shell has below the lowest energy that is counted, as in the 2s bands of N, O and F, is left out, so its count can be short.", "Energies are from the valence-band top, and states are counted down to −12 eV. A shell may have gaps between its marks, so its centre is a mean and needn't be a level. Weight in a distant band can pull a mark far out, and the centre too.", "The U lowers the filled states of the shell that it acts on and raises the empty ones, so these figures depend on its size.", "The shares of the highest filled and the lowest empty state are means over any states that are degenerate with them. Those within 0.3 eV can differ, since a flatter band nearby can outweigh that state.", "The rest of the states lies in shells that aren't named, such as most elements' outer s, or in no orbital, as between the atoms. Most metals' empty p shells aren't projected on, so their neighbours' counts and shares take in part of that weight.", "The empty d shell of Sr is projected on for the shares, and not for the counts.", "The d shell of Sr is wide enough to take in part of the neighbours' states, so its weight in the filled states can be too high.", "These states are calculated without spin–orbit coupling, which would split Ta 5d.", "The remaining notes are on the crystal's structure and ground state.", "In our tests on oxides, the gap in r²SCAN with a U missed measured ones by 0.5 eV on average, and was about as often too wide as too narrow.", "r²SCAN+U can choose the wrong magnetic order, or give one to a crystal that really has none."], "caution": "The crystal's structure or ground state is in some doubt; see the notes after the results.", "structure": {"cell": {"a": 5.574, "b": 12.463, "c": 5.556}, "sites": [["Sr", "4i", 0, 0.354, 0], ["Sr", "4j", 0, 0.1422, 0.5], ["Ni", "2a", 0, 0, 0], ["Ta", "2c", 0.5, 0, 0.5], ["O", "4i", 0, 0.1562, 0], ["O", "4j", 0, 0.3381, 0.5], ["O", "8o", 0.2524, 0, 0.2515]], "relaxed_in": "r²SCAN+U (U = 2.4 eV on Ni)", "starting_structure": "a calculated one, made by putting other elements into a structure from the Materials Project or the Crystallography Open Database and relaxing it with the learned potential PET-OMat"}, "values": {"filled_shells": {"Ni 3d": {"electrons_per_atom": 8.0, "centre_eV": -3.57, "lower_mark_eV": -5.4, "upper_mark_eV": -1.3}, "Ta 5d": {"electrons_per_atom": 2.4, "centre_eV": -4.4, "lower_mark_eV": -5.6, "upper_mark_eV": -3.1}, "O 2p": {"electrons_per_atom": 5.2, "centre_eV": -2.62, "lower_mark_eV": -4.9, "upper_mark_eV": -1.1}}, "shares_within_0.3_eV_of_the_valence_band_top_percent": {"O 2p": 70, "Ni 3d": 25, "Ta 5d": 1, "the rest": 4}, "shares_within_0.3_eV_of_the_conduction_band_bottom_percent": {"O 2p": 53, "Ni 3d": 35, "Sr 4d": 3, "Ta 5d": 2, "the rest": 7}, "shares_of_the_highest_filled_state_percent": {"O 2p": 71, "Ni 3d": 26, "the rest": 3}, "shares_of_the_lowest_empty_state_percent": {"O 2p": 48, "Ni 3d": 37, "Sr 4d": 4, "Ta 5d": 2, "the rest": 9}, "other_spins_edge_below_the_valence_band_top_eV": 0.7, "other_spins_edge_above_the_conduction_band_bottom_eV": 1.92, "top_and_bottom_have_opposite_spins": false}, "ground_state": {"method": "r²SCAN+U", "program": "our DFT code", "energy_above_hull_meV_per_atom": 0, "magnetic_order": "ferromagnetic", "kind_of_order_is_decided_in_this_method": false}, "notes_on_the_results": {"notes": ["The remaining notes are on the crystal's structure and ground state.", "The magnetic order is undecided, since the lowest states are too close to rank with confidence.", "The electrons with a U may settle in several states, and this is the lowest that a search found in this cell."]}, "run_times": {"this_property": ["Our DFT code, r²SCAN+U single point with density of states, 2 runs (14 atoms, 6×6×6 k-mesh, 1,210-point k-mesh for the density of states, spin-polarised): 53 to 68 s each on 16 vCPUs (AMD EPYC).", "Of these, the runs added for the analysis of the shells (methods run: r²SCAN+U) used 18 vCPU-minutes.", "Of these, the runs added for the analysis of the band edges (methods run: r²SCAN+U) used 14 vCPU-minutes.", "A calculation may also rest on runs that weren't added for it."]}}